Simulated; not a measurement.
{"formula": "Sr3CaHf4O12", "space_group": "Pm", "property": "point defect", "of": {"defect": "Al on Hf's site", "site": ["Hf", "2c", 0.9938, 0.2519, 0.4712]}, "method": {"name": "HSE06 supercell at one k-point, with the atoms held where r²SCAN left them after a search in PBEsol, and corrected for its size", "program": "VASP 6.6.1, with our DFT code for the band gap and the permittivities, and pydefect 0.10.1 for the correction", "known_error": "Only two deep acceptors' levels were checked, which were 0.06 and 0.13 eV deeper than measured; it binds localised holes less deeply than our study in r²SCAN, by up to 2 eV in the widest gaps."}, "notes": ["Only the nearest neighbours are listed, so longer bonds may be left out.", "The remaining notes are on the crystal's structure and ground state.", "The gap in r²SCAN is typically 20 to 30% too narrow, by our tests."], "caution": "Some of these results are doubtful; see the notes after them.", "structure": {"cell": {"a": 5.718, "b": 8.121, "c": 5.782, "beta": 90.16}, "sites": [["Sr", "1a", 0, 0, 0], ["Sr", "1a", 0.4846, 0, 0.507], ["Sr", "1b", 0.4981, 0.5, 0.4436], ["Ca", "1b", 0.9856, 0.5, 0.9306], ["Hf", "2c", 0.4928, 0.2525, 0.9738], ["Hf", "2c", 0.9938, 0.2519, 0.4712], ["O", "1a", 0.5635, 0, 0.9655], ["O", "1a", 0.9202, 0, 0.4485], ["O", "1b", 0.0655, 0.5, 0.5124], ["O", "1b", 0.3994, 0.5, 0.9856], ["O", "2c", 0.2092, 0.2093, 0.757], ["O", "2c", 0.2846, 0.2158, 0.2631], ["O", "2c", 0.7085, 0.2872, 0.6882], ["O", "2c", 0.7877, 0.3009, 0.1794]], "relaxed_in": "r²SCAN", "starting_structure": "a calculated one from the Materials Project"}, "values": {"host_band_gap_eV": 5.91, "stable_charges": null, "transition_levels": [{"charges": "+2/-1", "above_valence_band_eV": null, "below_conduction_band_eV": null}]}, "ground_state": {"method": "r²SCAN", "program": "our DFT code", "energy_above_hull_meV_per_atom": 8, "magnetic_order": "none"}, "notes_on_the_results": {"notes": ["Charges from +3 to −1 were calculated, in a supercell of 80 atoms whose images lie 11.4 Å apart. There, at one mean-value k-point, away from Γ, VASP relaxed 19 defect structures with PBEsol, and then, with r²SCAN, the best at each charge that the defect held. A relaxation stops, often at its first step in the second functional, once it is predicted to gain under 4 meV more in the first or 8 meV in the second, and that gain is counted. One that runs out of steps may have up to 50 meV left. The size correction (after Kumagai and Oba) uses a static permittivity of 26 to 33 by axis. Of two sites it is on the one that is lowest at a charge of −1, by 0.01 eV in PBEsol. Its other charges were started only there, and on another site its levels may differ.", "VASP then ran HSE06 on six of the defect's structures and on the perfect cell, with the atoms held. Those are the states that were stable in r²SCAN or might become so, and the hybrid hasn't tested any other charge. The valence-band top is the perfect cell's highest level, moved by r²SCAN's step from its k-point to the true top, and the gap of 5.9 eV is HSE06's by our DFT code. These values leave out spin–orbit coupling, which narrows the ground state's gap by 0.09 eV.", "The study in r²SCAN has these doubts. The closed shell at a charge of +1 came out unstable beside a stable open one, from whose structure it wasn't started. So a lower form or spin of it may have been missed, and its energy and levels aren't settled. By this method a hole also traps itself in the perfect crystal, by 0.63 eV, so no more than the rest of its depth binds it to the defect. The hybrid ran only on its structures, so a level beside a charge of +1 isn't settled here either.", "As the Fermi level rises through the gap, the defect's charge seems to go from +2 to −1. (+2/−1) isn't settled, and came out 1.11 eV above the valence-band top and 4.80 eV below the conduction-band bottom. It takes more than one electron at once (negative U), and there the charge +1 lies 0.03 eV higher and 0 lies 0.25 eV higher.", "Counting from the valence-band top, the study from r²SCAN's energies, in the same gap, has (+2/0) at 1.00 eV; (0/−1) at 1.18 eV. That study's energy at a charge of 0 isn't plain r²SCAN's, whose self-interaction tends to spread a carrier. The trapped hole's energy is taken from its orbital, as calculated in the same structure without that carrier. Not all of that study's levels are settled.", "At a charge of −1, it has 6 O at 1.96 to 2.01 Å, where Hf had 6 O at 2.08 Å. At a charge of +2, with one unpaired electron and 82% of the atoms' spin on two O, it has 5 O at 1.78 to 2.03 Å, where Hf had 6 O at 2.08 Å (of which 1 O is now 2.46 Å away), and lies 0.5 Å off the site, and one O atom has moved 1.7 Å off its site, and two O have formed a bond of 1.45 Å.", "At a charge of +3, HSE06 leaves a force of 1.8 eV/Å, net of any in the perfect cell, on an atom of a localised state that misses being stable by 0.50 eV, so that state might gain up to some tenths of an eV by relaxing. With self-interaction taken out, the study in r²SCAN traps a hole 1.18 eV from the valence-band top, at a charge of 0. Methods can differ by half an eV or more on such a carrier, even on one structure.", "HSE06 often makes so wide a gap too narrow, by a few tenths of an eV or, in the widest, by over 2 eV, so levels may lie further from one edge or both than is given, and one just inside the true gap may be missed."]}, "run_times": {"this_property": ["Our DFT code, r²SCAN single point (20 atoms, 36 k-points): 29 s on 4 vCPUs (Intel Xeon).", "Our DFT code, HSE06 single point with band energies (20 atoms, 24 k-points, bands at 1 k-point): 89 s on 16 vCPUs (Intel Xeon).", "Our DFT code, r²SCAN single point with band energies (20 atoms, 64 k-points, bands at 4 k-points): 43 s on 4 vCPUs (Intel Xeon).", "Our DFT code, r²SCAN DFPT Γ-point phonons, permittivity and Born charges with their ground state (20 atoms, 36 k-points, further k-points of its own for the field's response): 1.8 min on 16 vCPUs (Intel Xeon).", "pydefect, finite-size charge corrections, 32 runs: 1 to 3 s each on 4 vCPUs, summing to 63 s.", "Its runs, timed or not, include those on the perfect crystal, and the semilocal search for the defect's structures."]}}